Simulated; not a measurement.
{"material": "amorphous Si₈₃H₁₀N₇ at 2.344 g/cm³", "nominal_atomic_percent": {"H": 10.0, "N": 7.0, "Si": 83.0}, "how_its_cells_were_made": "Learned potentials (NEPs) cooled 6 melts of about 106 atoms (starting temperature 1900 to 2400 K) at 4.7 to 81 K/ps, at the stated density. Of several coolings of each, the amorphous one of lowest energy was annealed by the learned potential PET-MAD. The amorphous ones were 4 from NEP89 and 2 from the NEP fitted to PBEsol. VASP, in r²SCAN+rVV10 without spin, then relaxed each glass's atoms at 0 K. Springs hindered gas molecules from forming while it was hot. The density is an input. So fast a quench leaves far more dangling bonds than a real film has, and the composition may really crystallise or unmix.", "cell": "Number 5 of 6. One cell's values scatter about the glass's.", "atoms_in_the_cell": {"H": 11, "N": 7, "Si": 88}, "structure": {"method": "A learned potential's quench, last relaxed in r²SCAN+rVV10 by our DFT code.", "cubic_cell_side_angstrom": 12.228, "positions_angstrom": {"H": [[3.1, 1.73, 7.16], [5.56, 10.34, 5.35], [4.46, 10.79, 0.04], [7.02, 0.96, 8.31], [7.9, 12.16, 2.3], [3.79, 10.51, 4.08], [8.13, 9.94, 0.82], [6.06, 10.64, 1.55], [7.18, 9.95, 2.9], [8.32, 4.09, 0.08], [0.91, 7.2, 6.03]], "N": [[9.42, 8.53, 3.17], [10.77, 6.06, 6.52], [11.46, 6.93, 3.96], [9.77, 5.52, 2.51], [11.14, 8.93, 5.75], [8.72, 8.15, 7.24], [8.58, 6.61, 4.89]], "Si": [[0.51, 1.55, 1.39], [0.15, 6.84, 2.46], [2.63, 8.96, 2.0], [4.47, 2.35, 7.18], [10.88, 4.11, 9.34], [9.32, 11.4, 7.42], [2.74, 9.92, 7.72], [11.17, 7.39, 9.72], [5.9, 9.05, 6.06], [5.04, 3.15, 5.03], [3.4, 6.2, 6.56], [0.77, 3.36, 6.41], [10.76, 5.83, 1.07], [3.0, 10.86, 0.8], [8.6, 4.52, 9.34], [6.72, 4.8, 2.06], [0.06, 2.12, 11.45], [9.93, 9.57, 4.56], [3.48, 8.46, 6.01], [1.6, 5.37, 11.39], [5.96, 0.57, 7.31], [3.11, 5.27, 0.94], [2.4, 4.15, 9.58], [12.02, 11.08, 10.75], [7.35, 5.03, 7.41], [5.6, 7.93, 12.03], [4.18, 7.26, 1.57], [8.79, 10.39, 9.79], [10.63, 1.89, 8.53], [7.35, 3.3, 5.59], [8.17, 3.09, 3.21], [11.02, 11.65, 4.16], [2.76, 0.78, 4.1], [1.76, 5.19, 2.81], [8.74, 1.09, 1.85], [2.63, 0.71, 1.8], [1.13, 11.44, 4.79], [7.66, 8.55, 2.87], [10.91, 4.3, 5.73], [4.65, 11.2, 8.41], [7.92, 3.24, 11.14], [7.01, 11.77, 10.84], [8.92, 6.69, 10.07], [2.52, 8.77, 9.82], [6.03, 10.25, 0.12], [5.11, 1.1, 3.79], [8.28, 9.61, 6.27], [8.59, 1.06, 11.73], [10.99, 9.62, 9.28], [5.62, 3.2, 10.92], [4.6, 3.89, 8.97], [1.63, 5.13, 7.65], [0.28, 3.34, 2.84], [10.29, 4.09, 3.44], [9.4, 0.57, 5.51], [11.27, 10.13, 7.07], [5.21, 5.95, 8.15], [5.22, 0.98, 11.38], [1.92, 2.92, 4.48], [0.55, 1.39, 7.78], [9.23, 9.62, 12.05], [0.87, 7.56, 11.06], [0.54, 8.64, 1.02], [2.56, 9.64, 4.21], [4.76, 1.61, 1.44], [11.69, 4.36, 11.59], [3.44, 0.3, 10.05], [1.72, 1.93, 9.75], [11.73, 5.87, 8.1], [7.3, 6.95, 1.1], [11.25, 10.44, 0.64], [4.65, 7.65, 9.81], [10.63, 0.78, 10.58], [9.74, 6.87, 3.61], [8.94, 6.57, 6.58], [5.28, 6.08, 3.42], [8.01, 8.42, 8.83], [11.75, 7.36, 5.57], [2.14, 10.83, 10.9], [6.88, 7.32, 4.67], [9.27, 7.28, 12.22], [10.94, 0.15, 1.98], [4.96, 3.86, 0.83], [0.99, 11.37, 7.07], [9.47, 2.65, 6.59], [7.0, 0.89, 5.22], [3.5, 4.98, 4.53], [5.82, 9.15, 8.49]]}}, "density": {"method": "It's an input.", "g_per_cm3": 2.34}, "pressure": {"method": "The static pressure at that density, in r²SCAN+rVV10 by our DFT code.", "known_error": "It was within 1.5 GPa of VASP's in 19 films. It depends on the quench, and isn't a prediction of a deposited film's stress.", "gpa": 1.1}, "thermal_conductivity": {"method": "Calculated by the harmonic theory of Allen and Feldman, in r²SCAN+rVV10 without spin, by our plane-wave PAW DFT code. That relaxed the cell's atoms again at its volume, to 0.003 eV/Å, and found its force constants by perturbation theory, at 500 eV and the k-point (¼, ¼, ¼). They were interpolated to 4×4×4 wavevectors. The long-ranged forces of the Born charges are left out in this cell, where the filled and empty levels at that k-point, which may be a defect's, lie within 0.5 eV, and the levels there are smeared by 0.05 eV. A mode's diffusivity sums its couplings to the others by the heat flux, and we gave that sum's delta function a Gaussian's standard deviation of 1.2 meV, which is four spacings of the lower half of the modes. The modes have Bose–Einstein statistics, and the structure is frozen at every temperature. Anharmonicity, the long free paths of sound waves, any electrons' heat and a film's interfaces are left out.", "known_error": "It failed its check, and can read far too low. For 17 films of silicon nitride, silicon and carbon at room temperature, it gave a median 0.7 of the measured value, and 0.4 to 1.0 for eight in ten. It told them apart no better than one constant does. Hydrogenated silicon came out at a third of the measured value, and a bulk diamond-like carbon at under a tenth. Three carbon films read 0.8 to 1.5 at room temperature, and 0.4 to 0.9 at 100 K.", "cautions": ["Some of these results are doubtful; see the notes after them."], "at_300_k_w_per_m_k": 0.703, "along_x_y_and_z_at_300_k_w_per_m_k": [0.698, 0.678, 0.734], "by_temperature_w_per_m_k": {"100 K": 0.418, "150 K": 0.551, "200 K": 0.628, "250 K": 0.674, "300 K": 0.703, "400 K": 0.735, "500 K": 0.752, "600 K": 0.761}, "notes_on_the_results": {"cautions": ["In this cell, halving or doubling the Gaussian changes the value at 100 K by 14%."]}}, "run_times": ["r²SCAN+rVV10 relaxation, perturbation theory and Allen–Feldman sums in our DFT code (106 atoms): 743 s on 16 vCPUs (AMD EPYC)."]}